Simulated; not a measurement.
{"formula": "CaScAlSiO6", "space_group": "C2", "property": "refractive index and optical absorption", "method": {"name": "r²SCAN by independent particles, moved to HSE06's gap, without excitons, local fields, phonons or spin–orbit coupling", "program": "dft", "known_error": "In our tests on 54 crystals with direct gaps over 1.2 eV, it missed the refractive index measured below the gap by 3% on average, while Abbe numbers were about a quarter too high, and absorption near the edge was often only half the measured."}, "notes": ["The onsets share the error of HSE06's gap. In our tests on 19 crystals other than halides to which it gave over 6 eV, HSE06 missed the measured gap, mostly an edge of absorption, by 0.65 eV on average, and was usually too narrow.", "Coordinates of k are in the reciprocal axes of the conventional cell.", "The remaining notes are on the crystal's structure and ground state.", "The gap in r²SCAN is typically 20 to 30% too narrow, by our tests."], "values": {"refractive_index_at_long_wavelengths": 1.73, "electronic_permittivity": 2.98, "refractive_index_at_589_nm": 1.74, "refractive_index_at_589_nm_by_polarisation": {"at 17° from a": 1.74, "along b": 1.74, "at 33° from c": 1.75}, "birefringence_at_long_wavelengths": 0.015, "birefringence_at_589_nm": 0.014, "abbe_number": 60, "onset_of_direct_absorption_at_1_per_μm_eV": 6.77, "onset_above_band_gap_eV": 0.05, "onset_of_direct_absorption_at_10_per_μm_eV": 7.32, "direct_absorption_at_589_nm_per_μm": 0, "efficiency_of_an_ideal_solar_cell_0.5_μm_thick_by_direct_absorption_percent": 0.0}, "structure": {"cell": {"a": 9.913, "b": 8.987, "c": 5.466, "beta": 106.07}, "sites": [["Ca", "2a", 0, 0, 0], ["Ca", "2b", 0, 0.3779, 0.5], ["Sc", "2a", 0, 0.5903, 0], ["Sc", "2b", 0, 0.7828, 0.5], ["Al", "4c", 0.2109, 0.094, 0.5172], ["Si", "4c", 0.2071, 0.2777, 0.0146], ["O", "4c", 0.1062, 0.5935, 0.3822], ["O", "4c", 0.121, 0.7755, 0.8963], ["O", "4c", 0.1291, 0.9283, 0.4081], ["O", "4c", 0.1386, 0.4386, 0.9254], ["O", "4c", 0.146, 0.1709, 0.7626], ["O", "4c", 0.1475, 0.2117, 0.2439]], "relaxed_in": "r²SCAN", "starting_structure": "a calculated one from the Alexandria database"}, "ground_state": {"method": "r²SCAN", "program": "dft", "energy_above_hull_meV_per_atom": 12, "magnetic_order": "none"}, "notes_on_the_results": {"notes": ["Every transition is moved up by 1.37 eV, which makes the least direct gap 6.75 eV, as in HSE06. The band gap in HSE06 is 6.71 eV, and without phonons nothing is absorbed between the two.", "The transition across r²SCAN's least direct gap, at the zone-boundary point k = (0, 0, 0.5), is weak: its Kane energy 2|p|²/m is 0.20 eV, as a mean over polarisations. The first transition at that point whose mean Kane energy is 1 eV or more lies 1.19 eV higher.", "Some polarisation reaches 1 per μm at 6.75 eV, and at 7.01 eV all of them do, a spread of 0.26 eV. The first polarisation lies nearly perpendicular to the bc plane and the last along b, 90° apart.", "Up to 14 eV, the mean ε₂, smoothed, has peaks of 2.3 at 8.0 eV and 4.6 at 10.8 eV."]}, "run_times": {"this_property": ["HSE06 single point with band energies (20 atoms, 30 k-points, bands at 4 k-points): 31 s on 16 vCPUs (AMD EPYC).", "r²SCAN single point with independent-particle optics, 2 runs (20 atoms, 75 k-points): 30 s (1 k-point for the optics, 56 empty bands) and 6.9 min (74 empty bands) on 4 vCPUs (AMD EPYC).", "Together these used 38 vCPU-minutes."]}}